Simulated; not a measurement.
{"formula": "C16H28MnN10O10", "space_group": "P-1", "property": "band gap", "method": {"name": "HSE06, without phonons or spin–orbit coupling", "program": "dft"}, "notes": ["Excitations within a partly filled d shell can absorb light far below this gap.", "Coordinates of k are in the reciprocal axes of the conventional cell.", "The remaining notes are on the crystal's structure and ground state.", "r²SCAN+rVV10 can choose the wrong magnetic order, or give one to a crystal that really has none."], "caution": "The crystal's structure or ground state is in some doubt; see the notes after the results.", "values": {"band_gap_eV": 4.27, "gap_type": "direct", "valence_top_at": "zone-boundary point k = (0.5, 0, −0.5)", "conduction_bottom_at": "zone-boundary point k = (0.5, 0, −0.5)", "least_direct_gap_eV": 4.27}, "structure": {"cell": {"a": 7.55, "b": 9.028, "c": 9.112, "alpha": 95.95, "beta": 106.97, "gamma": 96.16}, "sites": [["Mn", "1a", 0, 0, 0], ["C", "2i", 0.0764, 0.857, 0.3181], ["C", "2i", 0.1411, 0.7887, 0.5867], ["C", "2i", 0.2503, 0.0725, 0.3621], ["C", "2i", 0.2554, 0.6633, 0.6005], ["C", "2i", 0.276, 0.0221, 0.5022], ["C", "2i", 0.3995, 0.6363, 0.7231], ["C", "2i", 0.4366, 0.3171, 0.8613], ["C", "2i", 0.454, 0.6001, 0.2308], ["O", "2i", 0.0084, 0.5378, 0.8173], ["O", "2i", 0.1178, 0.2357, 0.0615], ["O", "2i", 0.257, 0.9622, 0.9463], ["O", "2i", 0.3095, 0.3775, 0.8959], ["O", "2i", 0.4836, 0.1929, 0.8966], ["N", "2i", 0.1253, 0.9685, 0.2476], ["N", "2i", 0.1645, 0.885, 0.4722], ["N", "2i", 0.2121, 0.5411, 0.4897], ["N", "2i", 0.3196, 0.4406, 0.5373], ["N", "2i", 0.4343, 0.4982, 0.6785], ["H", "2i", 0.0213, 0.2435, 0.7369], ["H", "2i", -0.0067, 0.7417, 0.5531], ["H", "2i", 0.0574, 0.4927, 0.2941], ["H", "2i", 0.0556, 0.3147, 0.1018], ["H", "2i", 0.1281, 0.5007, 0.8397], ["H", "2i", 0.1879, 0.2842, 0.9994], ["H", "2i", 0.1751, 0.8591, 0.6986], ["H", "2i", 0.309, 0.1772, 0.3366], ["H", "2i", 0.3373, 0.0516, 0.9362], ["H", "2i", 0.3381, 0.9028, 0.0135], ["H", "2i", 0.3615, 0.0683, 0.6184], ["H", "2i", 0.3258, 0.5348, 0.1509], ["H", "2i", 0.4155, 0.6804, 0.3097], ["H", "2i", 0.4738, 0.7007, 0.8348]], "relaxed_in": "r²SCAN+rVV10", "starting_structure": "a measured one from the Crystallography Open Database"}, "ground_state": {"method": "r²SCAN+rVV10", "program": "dft", "energy_above_hull_meV_per_atom": 193, "band_gap_eV": 2.43, "magnetic_order": "ferromagnetic", "kind_of_order_is_decided_in_this_method": false}, "notes_on_the_results": {"notes": ["Both edges belong to the majority spin.", "The conduction bands are as low at the zone-boundary point k = (0.5, 0, 0), to within 0.01 eV.", "The remaining notes are on the crystal's structure and ground state.", "Its volume ends 6% smaller than in the measured structure from which it began. The calculation leaves out thermal and zero-point expansion.", "The magnetic order is undecided, since the lowest states are too close to rank with confidence. The spins lie 7.6 Å or more apart and hardly couple, so they would be paramagnetic at all but the lowest temperatures."], "on_the_method": {"known_error": "We have no test on such salts of divalent manganese, and in our tests on ten ionic halides without moments, to which it gave 4 to 6 eV, HSE06 was 1.1 to 2.6 eV narrower than the measured band gap."}}, "run_times": {"this_property": ["HSE06 single point with band energies (65 atoms, 18 k-points, bands at 6 k-points, spin-polarised): 34 s on 32 vCPUs (AMD EPYC)."]}}